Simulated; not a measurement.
{"formula": "C4H14CdCl4N2", "space_group": "P2_1/c", "property": "relaxed structure and formation energy", "method": {"name": "r²SCAN+rVV10", "program": "dft", "known_error": "On molecular and organic crystals with hydrogen in our tests, none with a Hubbard U, it put 14 formation energies 0.1 eV per atom below their measured enthalpies, and made volumes 5% too small, on average. Its competing phases and elements may have used any of our builds. Put on one zero, their energies agreed within 0.13 meV per atom in nine of ten, but about one magnetic run in fifty ended in another state."}, "notes": ["DFT took every step of the relaxation. No distortion of lower symmetry was looked for, except any that an order of spins or orbitals brings, so the crystal may be unstable against one.", "The hull is built from a list of measured and predicted phases of these elements, in the same method. Most of those were relaxed by a learned potential and then loosely by DFT, which in a few left the potential's cell as it was.", "The formation energy leaves out zero-point energy, which matters with so much hydrogen, and in our tests those of compounds rich in N–H bonds lay 0.06 to 0.19 eV per atom below their measured enthalpies.", "An organic compound can lie far above the hull and still keep, since its bonds change only over high barriers.", "The groups are judged by their atoms' distances, and leave out bonds to metals.", "A label such as H1 counts that element's sites, in the structure's order.", "The formation energy is relative to N₂ molecules, H₂ molecules, hcp Cd, graphite and Cl₂ molecules.", "Another structure of this formula may hold other molecules, as an isomer does, and then isn't a form of the same compound.", "The gap in r²SCAN+rVV10 is typically 20 to 30% too narrow, by our tests."], "values": {"formation_energy_eV_per_atom": -0.542, "energy_above_hull_meV_per_atom": 48, "cohesive_energy_eV_per_atom": 3.73, "band_gap_eV": 4.12, "gap_is_direct": false, "least_direct_gap_eV": 4.17, "density_g_per_cm3": 2.18, "volume_Å3_per_atom": 10.48, "magnetic_order": "none", "covalent_groups_of_non_metals_per_formula_unit": {"C4H14N2": 1}, "dimensions_of_bonding": 2, "is_polar": false, "nearest_neighbours_Å": {"N–H": 1.03, "H–C": 1.09, "H–Cl": 2.15, "Cd–Cl": 2.52}, "neighbours": {"N": "3 H (2 at 1.03 and 1 at 1.04 Å) and 1 C at 1.49 Å", "H1": "1 N at 1.03 Å, facing 1 Cl at 2.53 Å (N–H···Cl 139°)", "H2": "1 N at 1.03 Å, facing 1 Cl at 2.32 Å (N–H···Cl 157°)", "H3": "1 N at 1.04 Å, facing 1 Cl at 2.15 Å (N–H···Cl 164°)", "H4, H5, H6 and H7": "1 C at 1.09 Å", "Cd": "6 Cl (2 at 2.52, 2 at 2.69 and 2 at 2.72 Å) [CdCl₆ octahedron]", "C1": "2 H at 1.09 Å (109° apart), 1 N at 1.49 Å and 1 C at 1.51 Å (N–C–C 112°)", "C2": "2 H at 1.09 Å (107° apart) and 2 C at 1.51 and 1.52 Å (C–C–C 114°)", "Cl1": "1 H at 2.32 Å (bonded to another atom) and 2 Cd at 2.69 and 2.72 Å (Cd–Cl–Cd 165°)", "Cl2": "1 H at 2.15 Å (bonded to another atom) and 1 Cd at 2.52 Å"}, "lowest_mixture_of_other_formulas": [{"formula": "NH4CdCl3", "space_group": "Pnma", "share_of_atoms": 0.36, "formation_energy_eV_per_atom": -0.954, "structure_is_from": "the Materials Project"}, {"formula": "CH4", "space_group": "I-43m", "share_of_atoms": 0.3, "formation_energy_eV_per_atom": -0.258, "structure_is_from": "the Materials Project"}, {"formula": "NH4Cl", "space_group": "P-43m", "share_of_atoms": 0.24, "formation_energy_eV_per_atom": -0.706, "structure_is_from": "the Materials Project"}, {"formula": "C", "share_of_atoms": 0.1}], "energy_above_that_mixture_meV_per_atom": 48}, "measured": ["Measured at 293 K: a = 9.541 Å, b = 7.585 Å, c = 7.657 Å and β = 101.56° (Khechoubi et al., Journal of Physics and Chemistry of Solids 55, 1277, 1994; COD 1568679). The relaxed volume is 3.5% smaller. In the measured cell, the relaxed fractional coordinates put every atom but H within 0.09 Å of its measured place, and every H within 0.83 Å. A measured place of H is often rough, above all where it was found with X-rays, which hardly see H and put it too near the atom that it is bonded to.", "Measured: volume 11.84 Å³/atom (293 K, diffraction).", "Measured: volume 10.86 Å³/atom (293 K, diffraction)."], "structure": {"cell": {"a": 9.315, "b": 7.538, "c": 7.639, "beta": 102.44}, "sites": [["N", "4e", 0.2275, 0.0337, 0.567], ["H", "4e", 0.1587, 0.4626, 0.1552], ["H", "4e", 0.1696, -0.0228, 0.4502], ["H", "4e", 0.2512, 0.165, 0.5439], ["H", "4e", 0.3197, 0.7051, 0.168], ["H", "4e", 0.4135, 0.5145, 0.2701], ["H", "4e", 0.4041, 0.6405, 0.8864], ["H", "4e", 0.4532, 0.1864, 0.4281], ["Cd", "2a", 0, 0, 0], ["C", "4e", 0.3608, 0.5746, 0.1426], ["C", "4e", 0.4637, 0.5877, 0.0149], ["Cl", "4e", 0.0361, 0.7384, 0.7678], ["Cl", "4e", 0.2735, 0.0519, 0.0604]], "relaxed_in": "r²SCAN+rVV10", "before_relaxation": {"source": "a measured one from the Crystallography Open Database", "space_group": "P2_1/c", "cell": {"a": 9.541, "b": 7.585, "c": 7.657, "beta": 101.56}, "sites": [["N", "4e", 0.2305, 0.0295, 0.5646], ["H", "4e", 0.1534, 0.5337, 0.0722], ["H", "4e", 0.2299, 0.0541, 0.4508], ["H", "4e", 0.2299, 0.1295, 0.6253], ["H", "4e", 0.3321, 0.6901, 0.1677], ["H", "4e", 0.4087, 0.5146, 0.2487], ["H", "4e", 0.41, 0.626, 0.8997], ["H", "4e", 0.4643, 0.1719, 0.4379], ["Cd", "2a", 0, 0, 0], ["C", "4e", 0.3603, 0.5721, 0.1401], ["C", "4e", 0.4629, 0.5858, 0.0143], ["Cl", "4e", 0.034, 0.7402, 0.7655], ["Cl", "4e", 0.2649, 0.0531, 0.0589]]}}, "notes_on_the_results": {"notes": ["Through its 6 Cl, Cd shares corners with 4 Cd (Cd–Cl–Cd 165°). That count leaves out N and C.", "The strongest bonds, judged by their lengths, form layers and separate C₄H₁₄N₂ groups, and the shortest contact between those is H–H at 2.05 Å. That joins two of one kind of part, and not parts of different kinds. Between atoms other than H it is N–Cl at 3.16 Å.", "Started from a learned potential's guess instead, DFT ends with 36 of the 50 atoms over 0.15 Å from the places that are given, by up to 0.73 Å for H, in a cell that is strained by up to 6%. That is 37 meV higher for all 50 atoms together, though on another k-mesh.", "Another structure of this formula, in space group P2_1/c too, lies 2 meV per atom above the crystal, which counts as a tie, and its volume is about 11% larger.", "No moments survive from a start with parallel spins.", "The band gap is indirect, from the zone-boundary point k = (0.5, 0, 0) to Γ. The least direct gap lies at Γ. Here k is in the reciprocal axes of the conventional cell."]}, "run_times": {"relaxation_and_ground_state": ["The learned potential PET-MAD, first guess at the structure, which DFT may not use (50 atoms): 17 s on 4 vCPUs (Intel Xeon).", "r²SCAN+rVV10 single point, 2 runs (50 atoms, spin-polarised): 13 s (24 k-points) and 13 s (3×3×3 k-mesh) on 16 vCPUs (AMD EPYC).", "r²SCAN+rVV10 relaxation, 5 runs (50 atoms): from 14 s (12 k-points, 8 steps) to 36 s (3×3×3 k-mesh, 12 steps) on 16 vCPUs (AMD EPYC), summing to 1.9 min.", "r²SCAN+rVV10 single point with band energies, 2 runs (50 atoms, 3×3×3 k-mesh): 11 s (bands at 35 k-points) and 19 s (bands at 73 k-points) on 16 vCPUs (AMD EPYC).", "Together these used 46 vCPU-minutes."]}}